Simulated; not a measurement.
{"property": "capture of carriers at a defect's level", "host": "β-Si₃N₄", "formula": "Si3N4", "space_group": "P6_3/m", "defect": "S on a site of N", "symbol": "S_N", "level": "(-2/-3)", "lies_on": "site 2 of N's 2 kinds (3 Si at a mean 1.74 Å in the crystal)", "method": "Every value is calculated by DFT, and not measured, in our plane-wave PAW DFT code. Each is under its method's name: the screened hybrid HSE06; DD-r²SCAN, which is r²SCAN with a share of 1/ε∞ = 0.248 of unscreened exact exchange; the middle-range hybrid HISS; or plain r²SCAN, whose gap is too narrow. The cell has 168 sites, on r²SCAN's lattice, with one mean-value k-point and smooth cutoffs centred on 480 eV (HSE06 and HISS) and 510 eV (DD-r²SCAN and r²SCAN). Each charge's start came from a search of many sites, shapes and spins in r²SCAN and HSE06. HSE06 relaxed those starts. To find two states that a downhill path joins, one charge's structure is then given the other charge and relaxed. Each method relaxed both states at those spins, and followed each along the line through the minima, with closed shells kept unpolarised. Lower electronic states were searched for at both minima's structures, and not at the other points. The points take a looser SCF tolerance than the default, which moved a test's energy by under 0.2 meV. Where the carrier leaves its orbital on the defect, the difference of the two curves is extended as a straight line. Levels have Kumagai and Oba's correction (Phys. Rev. B 89, 195205), and count from that method's own band edges. The ions beyond the cell are added, as a second vibration that a point charge displaces, to the relaxation energies, Huang–Rhys factors, light, barriers and cross-sections. Cross-sections follow Alkauskas, Yan and Van de Walle (Phys. Rev. B 90, 075202), on each method's anharmonic curves. All take HSE06's electron–phonon coupling with the bands within 26 meV of the edge, uncorrected for the cell's charge, and a point charge's Sommerfeld factor at HSE06's harmonic mean mass. That analysis is by our own code. There is no spin–orbit coupling, dispersion term, vibrational entropy or narrowing of the gap by vibrations.", "lab_check": {"result": "This kind missed most of the marks that were set before it was compared with measurements. Only its levels passed. The figures are HSE06's, mostly for Si, Ge and GaN, and no gate oxide or silicon nitride was checked.", "levels": "Passed in HSE06 and DD-r²SCAN, and missed in the other two. 55 of 57 were found, and missed by 0.13 eV on average (10% of the gap), and by up to 0.67. DD-r²SCAN's missed by 0.13, HISS's by 0.18 and r²SCAN's by 0.28. Differences within a host missed by 0.14 eV, which is 90% of their mean size, though those over 0.2 eV had the right sign in 93% of pairs. The only three in oxides (Ga₂O₃ and ZnO) were all about 0.4 eV too shallow (34 to 71% of their depth). HSE06's gaps of GaN and AlN are 8% too narrow, and the other hybrids' 5 to 16% too wide. Oxides' gaps may be further off.", "relaxation_energies": "Missed. 20 were too large by 0.17 eV on average (53% of the measured mean), as an offset and not a factor, and the other hybrids' were larger still. In GaN about 0.07 eV of that comes from how the measured ones are defined. Changes within a host were good to 28%, and those over 0.1 eV had the right sign in 96% of pairs. Ten phonon energies were 37% too low, largely as they leave out the ions beyond the cell.", "light": "Missed. All 16 energies were too low, by 0.45 eV on average (17%; DD-r²SCAN's missed by 12% and HISS's by 11%) and by up to 1.3 in ZnO, though changes over 0.2 eV within a host all had the right sign. Ten widths in GaN were within 11% on average, but their order was unreliable.", "cross_sections": "Missed badly. 30 of 44 got a value. The 16 that release under three times their relaxation energy were off by a median factor of 10, and by up to 10⁵. The other 14 were off by a median factor of about 6,000, and by up to 10¹⁰ or more, nearly all too low, as were all 7 at attractive centres.", "barriers": "Missed. The cross-sections' own had a value for only 11, which missed by 0.02 eV on average, or as much as their size. Of the 16 classical barriers on the curves, 8 were under 0.1 eV, and the rest were 0.12 to 2.3 eV. So a high barrier or a small cross-section here doesn't show that the real capture is slow."}, "known_error": "A random sample, of 69 levels of 25 defects, was repeated in HSE06 in a cell about twice as large, at one k-point. In gaps over 2 eV the levels moved by 0.3% of the gap on average, the relaxation energies by 1.5% of their mean and the barriers by 5% of theirs. In narrower gaps those were 1.3%, 7% and 27%, the last mostly in a few cases. Cross-sections typically moved under twofold, but at worst by over 10⁵ (in Ge). By the later, fuller set of those repeats, about one in nine distances between the minima, and one in seven Huang–Rhys factors, moved by 10% or more. Searching 26 crossings in all coordinates changed their barriers by about 20% of their mean, and lowered 5 by over 0.1 eV. In a small cell, VASP's HSE06 repeated 172 sums of the two relaxation energies to 0.3% of their mean in the wider gaps, and to 0.5% in the narrower. In one more it ended in another electronic state, and was 55% higher. A barrier that rests on an extended curve is rough. Searching 47 defects again, with three times the random moves, found a state that was over 0.1 eV lower at 5 of their 154 stable charges (3%), all in oxides.", "definitions": "Q is the mass-weighted distance along the straight line from the higher charge's minimum (x = 0) to the lower's (x = 1). A charge's relaxation energy is its energy at the other's structure above its own minimum. Its phonon energy is from the cell's curvature along Q about that minimum, and its Huang–Rhys factor counts the phonons in its relaxation. A barrier on the curves is the least classical energy at which the two states meet, with the carrier at its band's edge. Tunnelling or a crossing off the line can make a real activation energy far lower, and a repulsive centre's field adds to it. Marcus's is (released − λ)²/4λ, for the mean relaxation energy λ, where the two are within twofold. A capture is inverted if it releases more than the final charge's relaxation energy. Light's energies are vertical ones, between the level and that band's edge. They're given where they lie in the gap and both charges keep the carrier on the defect, and don't show that it glows. A width is at half height, for a Gaussian. It takes one vibration along the line for all those in the cell, and so is narrower than they would give wherever soft and stiff ones both take part. A cross-section is for direct capture by many phonons alone, into one final structure, and is the coefficient over √(3kT/m), with the density-of-states mass. It leaves out capture through excited or hydrogen-like states, other vibrations, Auger capture and light, so a real one can be far larger. The carrier is taken to be in its band, though many oxides trap holes by themselves. A host's atom between the sites, with an empty site beside it, has sometimes just swung aside by about 1 Å, with its bonds whole. A small v is a vacancy.", "notes_with_values_in_HSE06_unless_they_name_another_method": ["Some of these results are doubtful; see the notes after them."], "band_gap_eV": {"HSE06": 5.77, "DD-r²SCAN": 6.95, "HISS": 6.62, "r²SCAN": 4.99}, "level_above_valence_band_eV": {"HSE06": 4.52, "DD-r²SCAN": 5.23, "HISS": 5.19, "r²SCAN": 3.94}, "distance_between_the_minima_u½Å": {"HSE06": 2.6, "DD-r²SCAN": 2.46, "HISS": 2.49, "r²SCAN": 2.56}, "longest_move_of_an_atom_Å": {"HSE06": 0.26, "DD-r²SCAN": 0.26, "HISS": 0.27, "r²SCAN": 0.26}, "part_of_each_relaxation_energy_from_ions_beyond_the_cell_eV": 0.21, "states": [{"charge": -2, "net_spin_μB": 1, "structure_in_HSE06": "One S lies between the sites, with 4 Si at 2.21 to 2.78 Å and 3 N at 2.72 to 2.83 Å. A 3-fold site of N is empty, 1.89 Å from the S.", "relaxation_energy_eV": {"HSE06": 1.06, "DD-r²SCAN": 1.12, "HISS": 1.16, "r²SCAN": 1.03}, "phonon_energy_meV": {"HSE06": 30, "DD-r²SCAN": 33, "HISS": 33, "r²SCAN": 29}, "Huang_Rhys_factor": {"HSE06": 30.0, "DD-r²SCAN": 30.0, "HISS": 30.0, "r²SCAN": 30.0}}, {"charge": -3, "net_spin_μB": 0, "structure_in_HSE06": "One S lies between the sites, with 4 Si at 2.23 to 2.84 Å and 4 N at 2.72 to 2.85 Å. A 3-fold site of N is empty, 2.03 Å from the S. Of the host's other atoms, these have drawn together: Si–Si from 2.91 to 2.39 Å and Si–Si from 3.05 to 2.45 Å.", "relaxation_energy_eV": {"HSE06": 1.02, "DD-r²SCAN": 1.07, "HISS": 1.11, "r²SCAN": 1.0}, "phonon_energy_meV": {"HSE06": 39, "DD-r²SCAN": 42, "HISS": 42, "r²SCAN": 39}, "Huang_Rhys_factor": {"HSE06": 22.0, "DD-r²SCAN": 22.0, "HISS": 23.0, "r²SCAN": 22.0}}], "electron_capture": {"reaction": "S_N(-2) + e⁻ → S_N(-3)", "centre": "repulsive", "energy_released_eV": {"HSE06": 1.25, "DD-r²SCAN": 1.72, "HISS": 1.43, "r²SCAN": 1.05}, "barrier_on_the_curves_eV": {"HSE06": 0.02, "HISS": 0.04, "r²SCAN": 0.0}, "Marcus's_barrier_eV": {"HSE06": 0.01, "DD-r²SCAN": 0.09, "HISS": 0.02, "r²SCAN": 0.0}, "emitted_light_eV": {"HSE06": 0.23, "DD-r²SCAN": 0.64, "HISS": 0.32}, "its_width_at_0_K_eV": {"DD-r²SCAN": 0.51}, "absorbed_light_that_frees_the_carrier_eV": {"HSE06": 2.31, "DD-r²SCAN": 2.84, "HISS": 2.59, "r²SCAN": 2.07}, "doubts_on_the_cross_section": "The coupling along the line is very weak, as it is where symmetry forbids it, so other vibrations, or a band just past the edge, may carry the capture. A point charge overstates the repulsion of so heavy or weakly screened a carrier.", "direct_multiphonon_cross_section_at_300_K_cm²": {"HSE06": "under 1e-24", "DD-r²SCAN": "under 1e-24", "HISS": "under 1e-24", "r²SCAN": 1e-24}, "in_HSE06": {"coupling_eV_per_u½Å": 0.0001, "coupling_taken_at": "S_N(-3)", "Sommerfeld_factor_at_300_K": 1.1e-05}}, "hole_capture": {"reaction": "S_N(-3) + h⁺ → S_N(-2)", "centre": "attractive", "energy_released_eV": {"HSE06": 4.52, "DD-r²SCAN": 5.23, "HISS": 5.19, "r²SCAN": 3.94}, "barrier_rests_on_an_extended_curve_in": "HSE06, DD-r²SCAN, HISS and r²SCAN", "barrier_on_the_curves_eV": {"HSE06": "over 2.5", "DD-r²SCAN": "over 2.5", "HISS": "over 2.5", "r²SCAN": "over 2.5"}, "Marcus's_barrier_eV": {"HSE06": "over 2.5", "DD-r²SCAN": "over 2.5", "HISS": "over 2.5", "r²SCAN": 2.11}, "emitted_light_eV": {"HSE06": 3.46, "DD-r²SCAN": 4.11, "HISS": 4.04, "r²SCAN": 2.92}, "its_width_at_0_K_eV": {"HSE06": 0.55, "DD-r²SCAN": 0.57, "HISS": 0.57, "r²SCAN": 0.54}, "absorbed_light_that_frees_the_carrier_eV": {"HSE06": 5.54, "DD-r²SCAN": 6.31, "HISS": 6.31, "r²SCAN": 4.94}, "doubts_on_the_cross_section": "In HSE06 the capture releases over three times its relaxation energy, where one vibration gives far too little, and other routes usually take over. An attractive centre often captures much faster through its hydrogen-like states.", "direct_multiphonon_cross_section_at_300_K_cm²": {"HSE06": "under 1e-24", "DD-r²SCAN": "under 1e-24", "HISS": "under 1e-24", "r²SCAN": "under 1e-24"}, "in_HSE06": {"coupling_eV_per_u½Å": 0.022, "coupling_taken_at": "S_N(-2)", "Sommerfeld_factor_at_300_K": 62.0}}, "agreement_between_methods": {"the_level_lies": {"in the gap's upper half": "HSE06, DD-r²SCAN, HISS and r²SCAN"}, "the_lower_barrier_on_the_curves_is": {"the electron's": "HSE06, DD-r²SCAN, HISS and r²SCAN"}, "the_electron's_capture_is": {"inverted": "HSE06, DD-r²SCAN, HISS and r²SCAN"}, "the_hole's_capture_is": {"inverted": "HSE06, DD-r²SCAN, HISS and r²SCAN"}, "range_of_λ_among_the_hybrids_as_percent_of_its_mean": 9}, "atoms_in_HSE06": {"orbital_that_takes_the_carrier": "By Löwdin's projections at x = 0.5 and one k-point, which can make like atoms differ, it has 32% on Si3 (mostly p), 15% on S1 (mostly p), 13% on Si1 (mostly p), 11% on Si2 (mostly p) and 5% on N2 (mostly p), and 2% on the half of the atoms that is furthest from the defect.", "bonds_and_near_distances_that_change_most_Å_from_-2_to_-3": ["Si1–Si3 2.875 → 2.453", "Si4–S1 2.776 → 2.576", "Si1–N1 1.797 → 1.945", "Si3–S1 2.207 → 2.335", "Si3–N4 1.787 → 1.872", "Si1–N3 1.867 → 1.940"], "columns": "atom | place at x = 0, in Å from the defect's middle | move to x = 1, in Å | moments at x = 0 and 1, in μB | Bader charges likewise", "nearest_atoms": ["S1 | 0.92 -0.11 -0.19 | 0.16 0.08 0.09 | 0.14 0.00 | -1.39 -1.36", "Si1 | -0.81 1.01 -1.00 | -0.04 -0.22 0.13 | 0.12 0.00 | 2.54 2.49", "Si2 | -0.96 1.11 1.43 | 0.03 0.08 0.05 | 0.09 0.00 | 2.03 1.82", "Si3 | -0.66 -1.62 0.14 | -0.08 0.13 -0.13 | 0.28 0.00 | 2.50 2.00", "N1 | 0.38 2.34 -1.28 | -0.06 -0.04 0.01 | 0.02 0.00 | -2.39 -2.35", "Si4 | 1.25 2.62 0.19 | -0.01 -0.09 -0.01 | 0.01 0.00 | 3.17 3.14", "N2 | -2.32 -2.32 0.19 | -0.02 -0.02 0.00 | 0.07 0.00 | -2.39 -2.40", "N3 | -0.90 0.10 -2.63 | 0.04 -0.01 -0.06 | 0.01 0.00 | -2.36 -2.36", "N4 | 0.06 -2.23 1.66 | -0.04 0.08 -0.07 | 0.01 0.00 | -2.39 -2.37"]}, "curves_in_HSE06": {"columns": "x | Q in u½Å | the cell's energy in eV above its own minimum, of S_N(-2) | of S_N(-3). Brackets mark a point that the curve leaves out, as one charge's electrons are changing their state there or before it, and a dash one that wasn't obtained.", "points": ["-1.58 | -4.10 | 2.606 | –", "-1.22 | -3.16 | 1.423 | (2.957)", "-0.87 | -2.27 | 0.665 | (2.092)", "-0.43 | -1.12 | 0.140 | 1.351", "0.00 | 0.00 | 0.000 | 0.815", "0.25 | 0.65 | 0.046 | 0.520", "0.50 | 1.30 | 0.193 | 0.258", "0.75 | 1.95 | 0.459 | 0.071", "1.00 | 2.60 | 0.853 | 0.000", "1.36 | 3.53 | 1.655 | 0.182", "1.64 | 4.26 | 2.505 | 0.635", "1.91 | 4.97 | (3.609) | 1.440", "2.18 | 5.65 | – | 2.648"]}, "host_crystal": {"primitive_cell_Å": ["0.0000 0.0000 -2.9061", "3.8027 -6.5865 0.0000", "-7.6055 0.0000 0.0000"], "supercell_matrix": [[0, 2, 1], [0, 1, -1], [-4, -1, 0]], "nearest_image_Å": 13.2, "means_over_directions_in_r²SCAN": {"optical_permittivity": 4.02, "static_permittivity": 7.75, "mean_longitudinal_optical_phonon_meV": 130}, "masses_of_one_band_and_valley_in_HSE06": {"electron": {"density_of_states": 0.71, "harmonic_mean": 0.47}, "hole": {"density_of_states": 1.0, "harmonic_mean": 0.96}}}, "notes_on_the_results": {"notes_with_values_in_HSE06_unless_they_name_another_method": ["In S_N(-2), S has left its site.", "S_N(-2) is never the lowest charge (a negative U), by at least 0.37 eV: -1 and -3 are equal at 4.72 eV from the valence band's edge, though their lowest states and its own aren't all on one kind of site.", "This S_N(-3) lies 0.17 eV above the lowest that was found at that charge, and so is metastable. The level between the two charges' lowest states is at 4.35 eV from the valence band's edge.", "In S_N(-3), S has left its site."]}, "run_times": ["HSE06 relaxation and search for lower electronic states in our DFT code, 4 runs (168 atoms): 20 to 26 s each on one H200.", "HSE06 in our DFT code: both charges' relaxations, the points of both curves, and the searches for lower electronic states (168 atoms): 120 s on one H200.", "HSE06 relaxation of the perfect supercell, and band edges in the primitive cell, in our DFT code (168 atoms): 27 s on one H200.", "HSE06 electron–phonon couplings with the band edges in our DFT code (168 atoms): 87 s on one H200.", "DD-r²SCAN in our DFT code: both charges' relaxations, the points of both curves, and the searches for lower electronic states (168 atoms): 165 s on one H200.", "DD-r²SCAN relaxation of the perfect supercell, and band edges in the primitive cell, in our DFT code (168 atoms): 17 s on one H200.", "HISS in our DFT code: both charges' relaxations, the points of both curves, and the searches for lower electronic states (168 atoms): 179 s on one H200.", "HISS relaxation of the perfect supercell, and band edges in the primitive cell, in our DFT code (168 atoms): 37 s on one H200.", "r²SCAN in our DFT code: both charges' relaxations, the points of both curves, and the searches for lower electronic states (168 atoms): 849 s on 32 vCPUs (Intel Xeon).", "r²SCAN relaxation of the perfect supercell, and band edges in the primitive cell, in our DFT code (168 atoms): 12 s on 32 vCPUs (AMD EPYC)."]}